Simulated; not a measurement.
{"formula": "Sc6TiSe8", "space_group": "Fm-3m", "property": "magnetic moments under pressure", "method": {"name": "r²SCAN, from cells of slightly less and more volume with the shape and atoms relaxed, at 0 K", "program": "dft", "known_error": "In our tests of r²SCAN on three strongly magnetic metals, the net moment's fall with pressure was within 12% of the measured one in two of them, but three times too small in YFe₂, and in 29 crystals whose d ln m/d ln V was 1 or more, another meta-GGA found no magnetic order in half, and typically differed by a factor of two in the rest."}, "notes": ["The remaining notes are on the crystal's structure and ground state.", "Without a U, r²SCAN can turn an insulating sulfide or selenide with moments into a metal, as r²SCAN did GaV₄S₈ in our tests, though most such metals had no gap in HSE06 either.", "r²SCAN can give a metal moments that are too large, or that the real one lacks, and can choose the wrong order."], "structure": {"cell": {"a": 10.839}, "sites": [["Sc", "24d", 0, 0.25, 0.25], ["Ti", "4a", 0, 0, 0], ["Se", "8c", 0.25, 0.25, 0.25], ["Se", "24e", 0.2497, 0, 0]], "relaxed_in": "r²SCAN", "starting_structure": "a calculated one from the Alexandria database"}, "values": {"log_moment_slope_with_log_volume": 0.16, "hydrostatic_bulk_modulus_GPa": 78.9}, "ground_state": {"method": "r²SCAN", "program": "dft", "energy_above_hull_meV_per_atom": 31, "magnetic_order": "antiferromagnetic"}, "notes_on_the_results": {"notes": ["With 2% less and more volume (steps of 0.02 in ln V), and the shape and atoms relaxed, in the same magnetic order, the pressure changes by +1.65 and −1.51 GPa, which is a bulk modulus of 78.9 GPa.", "The integral of the spin density's size, which is 0.15 μB per atom, changes by −0.41% when squeezed and by +0.23% when stretched, so d ln m/d ln V is 0.16."]}, "run_times": {"this_property": ["r²SCAN relaxation in a fixed cell, 5 runs (30 atoms, 150 k-points, spin-polarised): from 57 s to 2.3 min (both of those: 3 steps) on 16 vCPUs, summing to 7.5 min."]}}